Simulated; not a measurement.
{"formula": "K3YBi2Te6", "space_group": "C2/m", "property": "relaxed structure and formation energy", "method": {"name": "r²SCAN+rVV10", "program": "dft"}, "notes": ["A learned potential took the relaxation's first steps, and DFT finished it. No distortion of lower symmetry was looked for, except any that an order of spins or orbitals brings, so the crystal may be unstable against one.", "The values with spin–orbit coupling rest on a further run, with no atom moved. All the others leave it out. In our tests on four compounds of Pb, formation energies lay 0.12 eV per atom below measured enthalpies on average without the coupling, and 0.03 below with it.", "The hull is built from a list of measured and predicted phases of these elements, in the same method. Most of those were relaxed by a learned potential and then loosely by DFT, which in a few left the potential's cell as it was.", "In our tests the cohesive energies of 22 transition metals missed by 0.4 eV per atom on average, and a compound carries its elements' errors in proportion.", "Without spin–orbit coupling, which lowers free atoms of Tl, Pb, Bi and Po, the cohesive energy is too high.", "A label such as K1 counts that element's sites, in the structure's order.", "The formation energy is relative to bcc K, hcp Y (ferromagnetic in r²SCAN+rVV10, unlike the real metal; the moments lower that metal by about 40 meV per Y atom), rhombohedral Bi and trigonal Te.", "Our list of phases has no other structure of this formula, so none was compared.", "Without spin–orbit coupling, the gap in r²SCAN+rVV10 of a compound of Pb, Bi or Po can be far wider than the real one, as it is in PbTe and Bi₂Te₃.", "With spin–orbit coupling a gap in r²SCAN+rVV10 is usually too narrow, so it needn't be nearer the real one than the gap without."], "structure": {"cell": {"a": 7.833, "b": 13.566, "c": 8.531, "beta": 107.82}, "sites": [["K", "2a", 0, 0, 0], ["K", "4g", 0, 0.3307, 0], ["Y", "2d", 0, 0.5, 0.5], ["Bi", "4h", 0, 0.1663, 0.5], ["Te", "4i", 0.2422, 0, 0.7142], ["Te", "8j", 0.2356, 0.3353, 0.7131]], "relaxed_in": "r²SCAN+rVV10", "before_relaxation": {"source": "a calculated one from the Alexandria database", "space_group": "C2/m", "cell": {"a": 7.916, "b": 13.713, "c": 8.676, "beta": 107.7}, "sites": [["K", "2a", 0, 0, 0], ["K", "4g", 0, 0.3301, 0], ["Y", "2d", 0, 0.5, 0.5], ["Bi", "4h", 0, 0.1663, 0.5], ["Te", "4i", 0.2417, 0, 0.7107], ["Te", "8j", 0.2341, 0.3356, 0.7096]]}}, "values": {"formation_energy_eV_per_atom": -1.039, "energy_above_hull_meV_per_atom": 3, "cohesive_energy_eV_per_atom": 3.31, "band_gap_eV": 2.05, "gap_is_direct": false, "least_direct_gap_eV": 2.23, "density_g_per_cm3": 5.35, "volume_Å3_per_atom": 35.96, "magnetic_order": "none", "formation_energy_with_spin_orbit_eV_per_atom": -0.991, "band_gap_with_spin_orbit_eV": 1.3, "least_direct_gap_with_spin_orbit_eV": 1.48, "dimensions_of_bonding": 3, "is_polar": false, "nearest_neighbours_Å": {"Y–Te": 3.11, "Bi–Te": 3.15, "K–Te": 3.49}, "neighbours": {"K1": "6 Te (4 at 3.49 and 2 at 3.52 Å) [KTe₆ octahedron, angles 80 to 100°]", "K2": "6 Te (2 at 3.49 and 4 at 3.50 Å) [KTe₆ octahedron, angles 79 to 100°]", "Y": "6 Te at 3.11 Å [YTe₆ octahedron]", "Bi": "6 Te at 3.15 Å [BiTe₆ octahedron, angles 87 to 93°]", "Te1": "1 Y at 3.11 Å, 2 Bi at 3.15 Å and 3 K (2 at 3.50 and 1 at 3.52 Å)", "Te2": "1 Y at 3.11 Å, 2 Bi at 3.15 Å and 3 K (2 at 3.49 and 1 at 3.50 Å)"}, "lowest_mixture_of_other_formulas": [{"formula": "KBiTe2", "space_group": "R-3m", "share_of_atoms": 0.667, "formation_energy_eV_per_atom": -0.729, "structure_is_by_analogy": true}, {"formula": "KYTe2", "space_group": "R-3m", "share_of_atoms": 0.333, "formation_energy_eV_per_atom": -1.666, "structure_is_from": "the Materials Project"}], "energy_above_that_mixture_meV_per_atom": 3}, "notes_on_the_results": {"notes": ["Through its 6 Te, Y shares edges with 6 Bi. Through its 6 Te, Bi shares edges with 3 Y and 3 Bi. That count leaves out K.", "No moments survive from a start with parallel spins.", "The band gap is indirect, from the zone-boundary point k = (0, 1, 0) to the zone-boundary point k = (0, 0, 0.5). The least direct gap lies at the zone-boundary point k = (0, 0, 0.5). Here k is in the reciprocal axes of the conventional cell."], "on_the_method": {"known_error": "On compounds with a large volume per atom in our tests, it missed measured formation enthalpies by 0.06 eV per atom and volumes by 1.7% on average. Its competing phases and elements may have used any of our builds. Put on one zero, their energies agreed within 0.13 meV per atom in nine of ten, but about one magnetic run in fifty ended in another state."}}, "run_times": {"relaxation_and_ground_state": ["The learned potential PET-MAD, first guess at the structure, which DFT may not use (12 atoms): 13 s on 4 vCPUs (AMD EPYC).", "r²SCAN+rVV10 single point, 2 runs (12 atoms): 15 s (18 k-points) and 39 s (3×3×3 k-mesh, spin-polarised) on 4 vCPUs (Intel Xeon).", "r²SCAN+rVV10 relaxation, 2 runs (12 atoms): 9 s (100 k-points, 2 steps) and 19 s (3×3×3 k-mesh, 6 steps) on 16 vCPUs.", "r²SCAN+rVV10 single point with band energies, 2 runs (12 atoms, 3×3×3 k-mesh): 7 s (bands at 81 k-points) and 7 s (bands at 60 k-points) on 16 vCPUs (AMD EPYC).", "r²SCAN+rVV10+SOC single point with band energies, 2 runs (12 atoms, 18 k-points): 11 s (bands at 11 k-points) and 23 s (with a search for the band edges over many further k-points) on 16 vCPUs (AMD EPYC).", "Together these used 25 vCPU-minutes."]}}